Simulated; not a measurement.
{"formula": "Rb2BaNpO5", "space_group": "Immm", "property": "altermagnetism and spin splitting", "method": {"name": "r²SCAN+U (U = 1 eV on Np)", "program": "dft", "known_error": "Its classing of a given order agreed with a second analysis for all 137 antiferromagnets in our tests, so it is as sure as the calculated order and structure."}, "notes": ["The values leave out spin–orbit coupling.", "The remaining notes are on the crystal's structure and ground state.", "The moments on neptunium are the spins alone, without the orbital moment, which opposes the spin and is usually as large or larger. The real moments on neptunium, and their order, may be quite different, or they may vanish.", "With spin–orbit coupling a gap in r²SCAN+U is usually too narrow, so it needn't be nearer the real one than the gap without.", "r²SCAN+U can choose the wrong magnetic order, or give one to a crystal that really has none."], "values": {"is_altermagnet": false, "largest_spin_moment_within_a_sphere_μB": 1.03}, "structure": {"cell": {"a": 4.274, "b": 6.085, "c": 13.387}, "sites": [["Rb", "4i", 0, 0, 0.2795], ["Ba", "2b", 0, 0.5, 0.5], ["Np", "2d", 0.5, 0, 0.5], ["O", "2c", 0.5, 0.5, 0], ["O", "8l", 0, 0.2597, 0.1046]], "relaxed_in": "r²SCAN+U (U = 1 eV on Np)", "starting_structure": "a calculated one from the Alexandria database"}, "ground_state": {"method": "r²SCAN+U", "program": "dft", "energy_above_hull_meV_per_atom": 4, "magnetic_order": "antiferromagnetic"}, "notes_on_the_results": {"notes": ["In the calculated order, spins are opposed in all of the Np–Np pairs at 4.27 Å and in all at 6.09 Å. The real crystal's pattern can be another.", "It isn't an altermagnet, since a translation takes one spin's atoms to the other's, which makes the two spins' bands the same at every k-point. None of the orders that were searched is one."]}}